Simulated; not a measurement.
{"property": "core-level binding energies and their shifts (XPS)", "surface": "bare β-Si₃N₄(0001)", "species": "CF4 (carbon tetrafluoride), after a reaction on the surface. It is split into CF2 (bonded to the surface's N) and 2 × F (bonded to the surface's Si). Within the adsorbate 2 C–F bonds opened. Within the slab 1 Si–N bond opened and 1 Si–N bond formed.", "structure_from": "r²SCAN+rVV10 in our DFT code relaxed it, after a search with a learned potential. That search was for the whole adsorbate and met this product on the way, so other products may lie lower, and the barrier to it wasn't calculated. In that functional it lies at -5.69 eV from the clean slab and the free adsorbate.", "series": ["Core levels of the products of the adsorption of the fluoromethanes on bare β-Si₃N₄(0001), changing the number of F", "Core levels of the products of the adsorption of the fluorocarbons on bare β-Si₃N₄(0001), changing the carbon frame", "Core levels of the products of the adsorption of compounds of C on bare β-Si₃N₄(0001), changing the ligands", "Core levels of the products of the adsorption of CF4 on β-Si₃N₄(0001), changing how the surface is ended"], "slab": "The slab was cut from the bulk crystal, with five atomic planes. Its lowest layers are held at the bulk's places, and their cut bonds are capped with H. Its top was annealed with the learned potential PET-MAD-S 1.6, and r²SCAN+rVV10 then chose among several forms. Here its cell has 45 Si, 60 N, 18 H, C and 4 F in all, on 1.50 nm², which makes 0.67 of the added species per nm². This is the cleaved face, whose threefold Si and twofold N atoms have states in the gap. The crystal's own narrow channels run straight through the slab, to its held back. The clean face is metastable, as a rearranged form of a slab of 123 atoms lies about 1.5 eV lower in r²SCAN+rVV10.", "definition": "A binding energy is the energy that takes one electron out of that atom's core shell, with the other electrons relaxed and the nuclei held, as in the main line of an X-ray photoelectron spectrum (XPS). It counts from the clean face's vacuum level, with the substrate's own lines held where they are on the clean face, as spectra are aligned in practice. A measured spectrum counts from the sample's Fermi level, and so lies several eV lower, so it's the distances between the lines here, the substrate's included, that compare with one. A shift is this line less the other, so that a positive one is a higher binding energy. Its initial-state part is the change in the depth of the shell's Kohn–Sham level without a hole, and its final-state part is the rest, which is negative where the hole is better screened. Satellites, multiplets and vibrations are left out.", "method": "Plane-wave PAW DFT in VASP 6.6.1, in r²SCAN, HSE06 and PBEsol, all on that one structure, with a cutoff of 450 eV, real-space projectors, Gaussian smearing of 0.05 eV, the Γ point, and the Coulomb kernel cut off across the vacuum. The PAW files are Si_GW, N_GW, H, C and F. Each energy is the difference of two self-consistent total energies, with and without the hole (ΔSCF). The hole is spherical and has no spin, and the rest of the core is frozen. The runs have no spin. The electron leaves the slab. Our own classical correction turns the thin slab, with a hole in every cell, into a thick solid with one hole. It treats the hole as a charge in a layered dielectric (after Komsa and Pasquarello, Phys. Rev. Lett. 110, 095505, 2013), whose permittivity is the slab's own answer to a field in r²SCAN. With a hole the bands' fillings are held, with few or no empty bands, so VASP's warnings of too few bands and of their order are expected. The energy is minimised until a step gains under 3 meV, or for at most 16 steps (twice, if those still gain over 30), in PBEsol from the ground state's orbitals, and then in each other functional from the last one's. That aims at the state which grows out of the ground state, though where the hole pulls an empty level down, electrons can drift into it. Charges are Bader's, from critic2, and count the hole's own. They're only a rough guide to a shift, since a hole makes its atom's basin swell, and the border between two atoms of one element moves easily. So a species' gain of Bader electrons overstates what the hole draws from the slab, most of all where its atom is bonded to the surface. A bond here is a distance within about 0.4 Å of the sum of two covalent radii.", "scale": "The calculation gives only differences, so each functional is made to match one measured line of each element, which no shift depends on: F 1s at 694.31 eV in HF gas (as given by Beach, 1985); C 1s at 290.84 eV in CH4 gas (as given by Wang and Chong, 2025); Si 2p3/2 at 107.1 eV in SiH4 gas (our estimate from the 107.3 eV that Ozaki et al., 2016 give for Si 2p, which we take for the doublet's centre); N 1s at 405.52 eV in NH3 gas (as given by Jana and Herbert, 2023).", "known_errors": "Our lab check was on OH, water and small molecules on oxides, half of them on TiO₂. r²SCAN missed 14 measured shifts between two lines of one element in one sample by 0.30 eV on average, or 11% of their mean size (HSE06 by 0.31 eV and PBEsol by 0.29 eV), and by 1.1 at most, and had the right sign in 14 of the 14 of 0.2 eV or more. It missed 4 distances between lines of unlike elements by 0.34 eV on average, or 0.16% (HSE06 by 0.26 eV and PBEsol by 0.53 eV), and by 0.5 at most. That met our own marks. It had no case like this one, with such a species on this sort of substrate, so these values' errors may be larger. On the molecules by which we chose the PAW files, r²SCAN's shifts differed on average from those of all-electron PySCF, whose whole core relaxes, by 0.03 eV for F (3%; 8 molecules; 0.01 eV in the final-state part alone), 0.05 eV for C (1%; 10 molecules; 0.03 eV in the final-state part alone), 0.18 eV for Si (7%; 6 molecules; 0.11 eV in the final-state part alone) and 0.04 eV for N (1%; 8 molecules; 0.02 eV in the final-state part alone). In tests on a few insulators and semiconductors, a line moved by 0.03 eV on average and 0.16 at most with the holes twice as far apart, at the same coverage (21 holes, in PBEsol); by 0.03 eV on average and 0.10 at most with a thicker slab (9 holes, in PBEsol); by 0.01 eV on average and 0.08 at most with a finer k-mesh (15 holes, in PBEsol); by 0.03 eV on average and 0.13 at most with a cutoff of 600 eV and exact projectors (9 holes, in r²SCAN). Between our thin slabs of one compound, the distance of the substrate's own lines from each other varies by up to about 0.4 eV (0.7 in SrTiO₃). No shift of a surface species from a free molecule was checked against measurements, and such a one also has the error of the face's vacuum level. The lines are for this coverage, and include the field of the species in the other cells. In three PBEsol tests outside metals, a quarter of the coverage moved a line by 0.14 to 0.37 eV, or 14 to 27% of the species' change to the vacuum level. A line also depends on its structure: bonds 0.02 Å shorter moved one molecule's Hf 4f by 0.22 eV.", "substrate": {"about": "Its own lines are of a hole on one atom near the clean slab's middle, which is only 3 Å under its outermost atoms, moved by their initial-state shifts to the mean of that element's atoms there.", "binding_energy_eV": {"Si 2p3/2": {"r²SCAN": 106.81, "HSE06": 106.81, "PBEsol": 106.73}, "N 1s": {"r²SCAN": 402.64, "HSE06": 402.66, "PBEsol": 402.81}}, "standard_deviation_of_those_atoms'_levels_in_r²SCAN_eV": {"Si": 0.15, "N": 0.25}, "electronic_permittivity_in_the_slab's_middle_in_r²SCAN": 4.3, "change_of_the_vacuum_level_from_the_clean_face's_in_r²SCAN_eV": 0.12}, "lines": [{"line": "F 1s", "atom": "F1", "which_is": "F, bonded to Si of the surface", "atoms_like_it_with_itself": 1, "bond_lengths_ang": {"surface Si": [1.58]}, "height_over_the_clean_face's_outermost_heavy_atom_ang": 1.0, "binding_energy_eV": {"r²SCAN": 691.06, "HSE06": 690.94, "PBEsol": 691.07}, "shifts": [{"from": "free CF4's F bonded to C", "eV": {"r²SCAN": -4.33, "HSE06": -4.48, "PBEsol": -4.26}, "initial-state_part_in_r²SCAN_eV": -2.34, "final-state_part_in_r²SCAN_eV": -1.99}], "in_r²SCAN": {"bader_charge_without_and_with_the_hole_e": [-0.84, -0.02], "species'_gain_of_bader_electrons_with_the_hole": 0.2, "correction_for_the_hole's_images_already_included_eV": 1.98}}, {"line": "F 1s", "atom": "F2", "which_is": "F, bonded to Si of the surface", "atoms_like_it_with_itself": 1, "bond_lengths_ang": {"surface Si": [1.61]}, "height_over_the_clean_face's_outermost_heavy_atom_ang": -0.5, "binding_energy_eV": {"r²SCAN": 691.64, "HSE06": 691.5, "PBEsol": 691.58}, "shifts": [{"from": "free CF4's F bonded to C", "eV": {"r²SCAN": -3.76, "HSE06": -3.91, "PBEsol": -3.75}, "initial-state_part_in_r²SCAN_eV": -1.44, "final-state_part_in_r²SCAN_eV": -2.32}], "in_r²SCAN": {"bader_charge_without_and_with_the_hole_e": [-0.86, -0.05], "species'_gain_of_bader_electrons_with_the_hole": 0.15, "correction_for_the_hole's_images_already_included_eV": 1.83}}, {"line": "C 1s", "atom": "C3", "which_is": "C in CF2, bonded to 2 F, and to N of the surface", "atoms_like_it_with_itself": 1, "bond_lengths_ang": {"F": [1.31, 1.31], "surface N": [1.23]}, "height_over_the_clean_face's_outermost_heavy_atom_ang": 1.9, "rerun": "So r²SCAN and HSE06 were run again from r²SCAN's own ground state, which stops sooner, with less of that transfer, and those are the values here. Where a transfer is real, the first value may be the better one. PBEsol's correction for the images takes the new dipole too. At first r²SCAN gave 296.18 eV.", "doubt": "Its energy was slow to settle, probably as electrons drifted into a level that the hole pulls down. So every functional's value may include some or all of that transfer, and a measured line may be split, or lie higher. ", "binding_energy_eV": {"r²SCAN": 296.36, "HSE06": 296.57, "PBEsol": 296.09}, "shifts": [{"from": "free CF4's C bonded to 4 F", "eV": {"r²SCAN": -5.36, "HSE06": -5.41, "PBEsol": -5.31}, "initial-state_part_in_r²SCAN_eV": -2.88, "final-state_part_in_r²SCAN_eV": -2.48}], "in_r²SCAN": {"bader_charge_without_and_with_the_hole_e": [2.24, 0.87], "species'_gain_of_bader_electrons_with_the_hole": 1.51, "correction_for_the_hole's_images_already_included_eV": 2.09}}, {"line": "F 1s", "atom": "F4", "which_is": "F in CF2, bonded to C", "atoms_like_it_with_itself": 2, "bond_lengths_ang": {"C": [1.31]}, "height_over_the_clean_face's_outermost_heavy_atom_ang": 3.1, "binding_energy_eV": {"r²SCAN": 693.62, "HSE06": 693.6, "PBEsol": 693.57}, "shifts": [{"from": "free CF4's F bonded to C", "eV": {"r²SCAN": -1.77, "HSE06": -1.81, "PBEsol": -1.76}, "initial-state_part_in_r²SCAN_eV": -0.01, "final-state_part_in_r²SCAN_eV": -1.76}], "in_r²SCAN": {"bader_charge_without_and_with_the_hole_e": [-0.65, 0.08], "species'_gain_of_bader_electrons_with_the_hole": 0.41, "correction_for_the_hole's_images_already_included_eV": 2.3}}, {"line": "Si 2p3/2", "atom": "Si5", "which_is": "surface Si bonded to 3 N, and to F of the species", "atoms_like_it_with_itself": 1, "bond_lengths_ang": {"N": [1.63, 1.77, 1.82], "species F": [1.58]}, "height_over_the_clean_face's_outermost_heavy_atom_ang": -0.2, "binding_energy_eV": {"r²SCAN": 106.71, "HSE06": 106.73, "PBEsol": 106.63}, "shifts": [{"from": "the substrate's own line", "eV": {"r²SCAN": -0.1, "HSE06": -0.09, "PBEsol": -0.1}, "initial-state_part_in_r²SCAN_eV": -0.45, "final-state_part_in_r²SCAN_eV": 0.35}], "in_r²SCAN": {"bader_charge_without_and_with_the_hole_e": [3.11, 3.13], "correction_for_the_hole's_images_already_included_eV": 1.85}}, {"line": "Si 2p3/2", "atom": "Si6", "which_is": "surface Si bonded to 3 N, and to F of the species", "atoms_like_it_with_itself": 1, "bond_lengths_ang": {"N": [1.7, 1.71, 1.75], "species F": [1.61]}, "height_over_the_clean_face's_outermost_heavy_atom_ang": -1.7, "binding_energy_eV": {"r²SCAN": 107.34, "HSE06": 107.35, "PBEsol": 107.22}, "shifts": [{"from": "the substrate's own line", "eV": {"r²SCAN": 0.54, "HSE06": 0.54, "PBEsol": 0.49}, "initial-state_part_in_r²SCAN_eV": 0.26, "final-state_part_in_r²SCAN_eV": 0.28}], "in_r²SCAN": {"bader_charge_without_and_with_the_hole_e": [3.13, 3.18], "correction_for_the_hole's_images_already_included_eV": 1.75}}, {"line": "N 1s", "atom": "N7", "which_is": "surface N bonded to Si, and to C of the species", "atoms_like_it_with_itself": 1, "bond_lengths_ang": {"Si": [1.67], "species C": [1.23]}, "height_over_the_clean_face's_outermost_heavy_atom_ang": 1.3, "binding_energy_eV": {"r²SCAN": 404.16, "HSE06": 404.18, "PBEsol": 404.24}, "shifts": [{"from": "the substrate's own line", "eV": {"r²SCAN": 1.53, "HSE06": 1.52, "PBEsol": 1.42}, "initial-state_part_in_r²SCAN_eV": 0.56, "final-state_part_in_r²SCAN_eV": 0.97}], "in_r²SCAN": {"bader_charge_without_and_with_the_hole_e": [-1.71, -1.34], "correction_for_the_hole's_images_already_included_eV": 2.11}}, {"line": "Si 2p3/2", "atom": "Si8", "which_is": "surface Si bonded to 4 N", "atoms_like_it_with_itself": 1, "bond_lengths_ang": {"N": [1.67, 1.73, 1.77, 1.83]}, "height_over_the_clean_face's_outermost_heavy_atom_ang": -0.2, "binding_energy_eV": {"r²SCAN": 107.98, "HSE06": 108.03, "PBEsol": 107.83}, "shifts": [{"from": "the substrate's own line", "eV": {"r²SCAN": 1.17, "HSE06": 1.22, "PBEsol": 1.11}, "initial-state_part_in_r²SCAN_eV": 1.03, "final-state_part_in_r²SCAN_eV": 0.14}], "in_r²SCAN": {"bader_charge_without_and_with_the_hole_e": [3.08, 3.0], "correction_for_the_hole's_images_already_included_eV": 1.9}}, {"line": "N 1s", "atom": "N9", "which_is": "surface N bonded to 3 Si", "atoms_like_it_with_itself": 1, "bond_lengths_ang": {"Si": [1.67, 1.76, 1.83]}, "height_over_the_clean_face's_outermost_heavy_atom_ang": -0.4, "binding_energy_eV": {"r²SCAN": 403.48, "HSE06": 403.57, "PBEsol": 403.61}, "shifts": [{"from": "the substrate's own line", "eV": {"r²SCAN": 0.84, "HSE06": 0.91, "PBEsol": 0.8}, "initial-state_part_in_r²SCAN_eV": 0.91, "final-state_part_in_r²SCAN_eV": -0.07}], "in_r²SCAN": {"bader_charge_without_and_with_the_hole_e": [-2.23, -1.69], "correction_for_the_hole's_images_already_included_eV": 1.83}}], "agreement_of_the_functionals": {"shifts_whose_sign_they_agree_on": 8, "shifts_whose_sign_they_disagree_on": 0, "other_shifts_within_0.1_eV_of_zero_in_one_or_more": 1, "their_mean_span": "0.10 eV, or 5% of the shifts' mean size"}, "clean_face's_top_atoms'_binding_energies_in_r²SCAN_eV": ["N bonded to 3 Si, 0.0 Å deep: 404.16", "Si bonded to 3 N, 0.5 Å deep: 107.24", "N bonded to 2 Si, 0.2 Å deep: 401.74", "Si bonded to 4 N, 1.6 Å deep: 106.64", "N bonded to 3 Si, 1.7 Å deep: 402.12", "N bonded to 3 Si, 1.7 Å deep: 402.98"], "structure": {"about": "In Å, with z along the outward normal. The atoms with lines are numbered, and the rest of the species and the slab's nearest atoms follow.", "cell_ang": [[13.158, 0.0, 0.0], [-6.579, 11.395, 0.0], [0.0, 0.0, 21.0]], "atoms": ["F1 0.00 0.00 0.00", "F2 -2.14 0.99 -1.45", "C3 -1.43 3.29 0.91", "F4 -1.16 3.65 2.14", "Si5 1.02 0.13 -1.20", "Si6 -1.64 0.15 -2.72", "N7 -2.48 3.58 0.34", "Si8 -3.21 3.48 -1.16", "N9 -4.36 4.88 -1.38", "F -0.41 2.61 0.46", "N 1.99 1.44 -1.24", "Si -5.60 3.75 -1.47", "N -2.35 -1.40 -2.65", "N 0.06 -0.01 -2.69", "N -2.34 3.48 -2.65", "N -2.10 1.04 -4.15", "Si -4.00 6.01 -2.69", "N -4.63 2.43 -0.99", "N 2.02 -1.38 -1.03", "N -2.31 6.23 -2.66", "N -4.56 5.23 -4.16", "Si -1.25 4.87 -2.66", "N -6.58 3.82 -2.79", "Si -1.67 0.21 -5.61", "Si 2.50 2.18 -2.61", "N -0.32 4.93 -1.26", "Si 1.00 0.03 -4.14", "Si 1.18 -2.80 -1.45", "Si -1.31 -2.79 -2.62", "Si -4.07 -1.58 -2.62", "N -4.68 0.06 -2.71", "N 1.84 -3.82 -2.68", "Si 3.67 -1.39 -1.48", "Si -2.79 2.63 -4.12"]}, "run_times": ["the ground state of a slab in VASP, in PBEsol and then r²SCAN and then HSE06, with its answer to a field (128 atoms): 1,266 s on 16 vCPUs (Intel Xeon).", "a core hole of a slab in VASP, in PBEsol and then r²SCAN and then HSE06, 9 runs (128 atoms): 551 to 1,063 s each on 16 vCPUs (AMD EPYC, Intel Xeon).", "a core hole of a slab in VASP, in r²SCAN and then HSE06 (128 atoms): 855 s on 16 vCPUs (Intel Xeon)."]}